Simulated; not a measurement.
{"formula": "Ag2AlSnSe4", "space_group": "I-4", "property": "plasma frequency and Fermi velocity", "method": {"name": "r²SCAN+rVV10", "program": "The DFT code and BoltzTraP2 26.3.1", "known_error": "In our tests on 28 metals, its plasma frequencies missed the measured ones by 13% in the median and were mostly too high, most of all in the magnets Fe and FeSn, at 1.7 and 2.6 times the measured."}, "notes": ["BoltzTraP2 interpolated the bands from 456 irreducible k-points. The sums over the Fermi surface are at 300 K, without spin–orbit coupling. The plasma frequency is Drude's, unscreened. All electrons are taken to have one mean free path λ, which isn't calculated. Correlations that make electrons heavier are left out.", "These are the figures of the magnetic order that is given, and can change much with that order."], "caution": "The crystal's structure or ground state is in some doubt; see the notes after the results.", "structure": {"cell": {"a": 6.056, "c": 11.731}, "sites": [["Ag", "2a", 0, 0, 0], ["Ag", "2c", 0, 0.5, 0.25], ["Al", "2b", 0, 0, 0.5], ["Sn", "2d", 0, 0.5, 0.75], ["Se", "8g", 0.225, 0.2389, 0.3858]], "relaxed_in": "r²SCAN+rVV10", "starting_structure": "a calculated one from the Alexandria database"}, "values": {"plasma_frequency_eV": 1.24, "rms_fermi_velocity_1e5_m_per_s": 2.24, "resistivity_times_mean_free_path_1e-16_ohm_m2": 80.8, "lowest_plasma_frequency_eV": 0.99, "highest_plasma_frequency_eV": 1.34, "resistivity_times_mean_free_path_along_best_axis_1e-16_ohm_m2": 70.1, "resistivity_times_mean_free_path_along_worst_axis_1e-16_ohm_m2": 116, "spin_polarisation_of_current_percent": -29}, "ground_state": {"method": "r²SCAN+rVV10", "program": "dft", "energy_above_hull_meV_per_atom": 106, "magnetic_order": "ferromagnetic", "kind_of_order_is_decided_in_this_method": false}, "notes_on_the_results": {"notes": ["The plasma frequency is 1.34 eV in the ab plane and 0.99 along c, with a root mean square of 1.24.", "The resistivity times λ is 70.1 × 10⁻¹⁶ Ω m² in the ab plane and 116 along c, with a harmonic mean of 80.8.", "The mean plasma frequency is 0.74 eV for the majority spin and 0.99 eV for the minority spin, which add in squares. In these sums the two spins have 0.21 and 0.11 states per eV and atom, with root-mean-square velocities of 1.66 and 3.05 × 10⁵ m/s. With one relaxation time, the current's spin polarisation is 29%, in favour of the minority spin.", "The remaining notes are on the crystal's structure and ground state.", "The magnetic order is undecided, since no order with opposed spins was tried. DFT often gives a metal weak moments that the real one lacks, so this one's may not be real."]}, "run_times": {"this_property": ["r²SCAN+rVV10 single point with band energies, 5 runs (8 atoms, 432 k-points, spin-polarised): from 29 s (bands at 67 k-points) to 52 s (bands at 320 k-points) on 16 vCPUs (AMD EPYC), summing to 3.5 min.", "BoltzTraP2, band interpolation and Boltzmann transport, 3 runs (8 atoms, 2 bands): from 2 s (67 irreducible k-points) to 3 s (456 irreducible k-points) on 4 vCPUs (AMD EPYC), summing to 7 s.", "Together these used 57 vCPU-minutes."]}}